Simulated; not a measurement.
{"formula": "MgMnIr2", "space_group": "P4/mmm", "property": "Mössbauer parameters", "of": {"nucleus": "193Ir"}, "method": {"name": "r²SCAN", "program": "dft", "known_error": "These runs use the DFT code's usual PAW data, as the ground state did."}, "notes": ["The hyperfine field rests on the calculated magnetic order, leaves out its orbital and dipolar parts, which can be as large, and isn't given as a value. It has hardly been tested at this nucleus, and may be several times off.", "Spin–orbit coupling is left out, which can move the gradients at and beside Ir. In our tests it moved some heavy elements' by next to nothing, and Bi's in Bi₂Se₃ by over half.", "The gradients are those of the magnetic state, whose order, uneven filling of the orbitals or slight distortion can give a site a gradient or an asymmetry that the structure's symmetry forbids.", "A range runs over a site's atoms, which the magnetic state makes differ.", "The remaining notes are on the crystal's structure and ground state.", "r²SCAN can give a metal moments that are too large, or that the real one lacks, and can choose the wrong order."], "values": {"sites": {"Ir": {"isomer_shift_mm_per_s": {"from": 0.07, "to": 0.12}, "quadrupole_splitting_mm_per_s": {"from": -0.93, "to": 0.55}, "Vzz_1e21_V_per_m2": {"from": -5.75, "to": 3.53}, "asymmetry": {"from": 0.23, "to": 0.75}, "contact_hyperfine_field_T": null}}}, "structure": {"cell": {"a": 4.303, "c": 3.044}, "sites": [["Mg", "1a", 0, 0, 0], ["Mn", "1c", 0.5, 0.5, 0], ["Ir", "2e", 0, 0.5, 0.5]], "relaxed_in": "r²SCAN", "starting_structure": "a calculated one from the Open Quantum Materials Database"}, "ground_state": {"method": "r²SCAN", "program": "dft", "energy_above_hull_meV_per_atom": 42, "magnetic_order": "antiferromagnetic"}, "notes_on_the_results": {"notes": ["The parameters are for atoms at rest. Velocities are for the γ ray of 73 keV. The splitting has the sign of eQVzz, for the ground level's tabulated quadrupole moment Q of +751 mb (Stone, IAEA, INDC(NDS)-0833, 2021).", "At Ir the calculation gives a contact hyperfine field of size 0.0 to 16.4 T.", "By Löwdin's projections in the DFT code, Ir's d orbitals hold 8.34 electrons, and dxy + dx²−y² − (dxz + dyz)/2 − dz² is +0.14, with z along the axis of Vzz. These counts move charge from anions to cations, so they compare only between sites with like neighbours, and to about 0.03 electron. A positive imbalance makes Vzz more positive, but uneven p orbitals, which aren't counted, often outweigh it.", "The isomer shift is against Ir metal, from the density at the nucleus by a straight line that is fitted to the measured shifts of 7 sites. So few sites make the known error itself unsure, and five of them are complex ions, which we calculated in salts of our own choice."]}, "run_times": {"this_property": ["r²SCAN single point with electric field gradients (16 atoms, 864 k-points, spin-polarised): 2.6 min on 16 vCPUs (Intel Xeon).", "r²SCAN single point with electric field gradients on a coarser k-mesh as a check (16 atoms, 384 k-points, spin-polarised): 78 s on 16 vCPUs (Intel Xeon).", "r²SCAN single point (16 atoms, 1,024 k-points, spin-polarised): 83 s on 16 vCPUs (AMD EPYC).", "Together these used 85 vCPU-minutes."]}}